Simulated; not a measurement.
{"formula": "BaEu2PtO5", "space_group": "P-4b2", "property": "relaxed structure and formation energy", "method": {"name": "r²SCAN", "program": "our DFT code", "known_error": "On oxides and halides in our tests, it missed measured formation enthalpies by 0.07 eV per atom and volumes by 1% on average. Its competing phases and elements may have used any of our builds. Put on one zero, their energies agreed within 0.13 meV per atom in nine of ten, but about one magnetic run in fifty ended in another state."}, "notes": ["The values with spin–orbit coupling rest on a further run, with no atom moved and the spins started along c. All the others leave it out. In our tests on six compounds, our DFT code and VASP differed by 0.01 eV per atom on average in the coupling's effect on the formation energy.", "The hull is built from a list of measured and predicted phases of these elements, in the same method. Most of those were relaxed by a learned potential and then loosely by DFT, which in a few left the potential's cell as it was.", "In our tests the cohesive energies of 22 transition metals missed by 0.4 eV per atom on average, and a compound carries its elements' errors in proportion.", "A label such as O1 counts that element's sites, in the structure's order.", "The formation energy is relative to bcc Ba, distorted bcc Eu (antiferromagnetic in r²SCAN), fcc Pt and O₂ molecules.", "Our list of phases has no other structure of this formula, so none was compared.", "r²SCAN can make the volume of a compound of divalent Eu 5% too small. It also binds trivalent Eu too weakly, by about 0.6 eV for each Eu atom beyond its usual error, in our test against measurement.", "r²SCAN can choose the wrong magnetic order in a metal."], "caution": "Some of these results are doubtful; see the notes after them.", "values": {"formation_energy_eV_per_atom": -2.58, "energy_above_hull_meV_per_atom": 0, "cohesive_energy_eV_per_atom": 5.5, "band_gap_eV": 0.0, "states_at_fermi_level_per_eV_per_atom": 0.55, "unenhanced_sommerfeld_coefficient_mJ_per_K2_per_mol_of_atoms": 1.31, "density_g_per_cm3": 8.98, "volume_Å3_per_atom": 14.72, "magnetic_order": "ferromagnetic", "kind_of_order_is_decided_in_this_method": true, "net_moment_μB_per_formula_unit": 12.0, "formation_energy_with_spin_orbit_eV_per_atom": -2.595, "band_gap_with_spin_orbit_eV": 0.0, "states_at_fermi_level_with_spin_orbit_per_eV_per_atom": 0.61, "dimensions_of_bonding": 3, "is_polar": false, "nearest_neighbours_Å": {"Pt–O": 1.99, "Eu–O": 2.27, "Ba–O": 2.95}, "neighbours": {"Ba": "10 O (2 at 2.95, 4 at 2.96 and 4 at 2.99 Å)", "Eu": "8 O at 2.27 to 2.61 Å", "Pt": "4 O at 1.99 Å [PtO₄ square, angles 84 to 96°]", "O1": "4 Eu at 2.47 Å and 2 Ba at 2.95 Å", "O2": "1 Pt at 1.99 Å, 3 Eu (1 at 2.27, 1 at 2.59 and 1 at 2.61 Å) and 2 Ba at 2.96 and 2.99 Å"}, "shortest_distances_of_other_pairs_Å": {"Eu–Eu": 3.35, "Ba–Pt": 3.35, "Eu–Pt": 3.39, "Ba–Eu": 3.85}, "lowest_mixture_of_other_formulas": [{"formula": "Eu2O3", "space_group": "Ia-3", "share_of_atoms": 0.556, "formation_energy_eV_per_atom": -3.137}, {"formula": "Ba4Pt3O9", "space_group": "P1", "share_of_atoms": 0.296, "formation_energy_eV_per_atom": -1.93, "structure_is_from": "the Materials Project"}, {"formula": "Ba2PtO3", "space_group": "Immm", "share_of_atoms": 0.111, "formation_energy_eV_per_atom": -2.184, "structure_is_by_analogy": true}, {"formula": "Pt", "share_of_atoms": 0.037}], "energy_above_that_mixture_meV_per_atom": -23}, "measured": ["Measured at an unlisted temperature: a = 6.657 Å and c = 5.896 Å (Müller-Buschbaum and Lang, Journal of the Less Common Metals, 1988; COD 2002482). The relaxed volume is 1.4% larger. In the measured cell, the relaxed fractional coordinates put every atom within 0.09 Å of its measured place.", "Measured: volume 14.51 Å³/atom (diffraction)."], "structure": {"cell": {"a": 6.7, "c": 5.905}, "sites": [["Ba", "2a", 0, 0, 0], ["Eu", "4h", 0.1767, 0.6767, 0.5], ["Pt", "2c", 0, 0.5, 0], ["O", "2b", 0, 0, 0.5], ["O", "8i", 0.1392, 0.3571, 0.2495]], "relaxed_in": "r²SCAN", "before_relaxation": {"source": "a measured one from the Crystallography Open Database", "space_group": "P-4b2", "cell": {"a": 6.657, "c": 5.896}, "sites": [["Ba", "2a", 0, 0, 0], ["Eu", "4h", 0.1739, 0.6739, 0.5], ["Pt", "2c", 0, 0.5, 0], ["O", "2b", 0, 0, 0.5], ["O", "8i", 0.13, 0.35, 0.257]]}}, "notes_on_the_results": {"notes": ["DFT reaches this structure both by itself and after a learned potential has taken the relaxation's first steps. No distortion of lower symmetry was looked for, except any that an order of spins or orbitals brings, so the crystal may be unstable against one.", "The states at the Fermi level are averaged over about 0.1 eV. Its bands overlap so little that this average may be what gives it most of them, so they and the Sommerfeld coefficient are only rough.", "The crystal's structure is within 0.1 Å of space group P4/mbm.", "Through its 10 O, Ba shares faces with 8 Eu, edges with 4 Ba and 4 Pt, and corners with 2 Ba and 8 Eu. Through its 8 O, Eu shares faces with 4 Ba and 5 Eu, edges with 2 Pt, and corners with 4 Ba, 2 Eu and 2 Pt. Through its 4 O, Pt shares edges with 4 Ba and 4 Eu, and corners with 4 Eu.", "Its Eu has a moment of about 6 μB, which marks it as trivalent, or nearly so. The real trivalent ion has no moment in its ground state, since its orbital moment, which is left out here, cancels its spin. r²SCAN also puts its one empty majority-spin 4f level at or just above the Fermi level, which closes any real gap or makes it far too narrow.", "It has no gap, as the valence and conduction bands overlap, by at least 0.08 eV. r²SCAN puts europium's filled 4f states too high, which often closes a gap, and then makes its magnetic order unreliable. In that functional the crystal's electrons nearly fill whole bands, so the real one may well be a semiconductor."]}, "run_times": {"relaxation_and_ground_state": ["Our DFT code, r²SCAN single point, 6 runs (18 atoms, spin-polarised): from 35 s (36 k-points) to 59 s (128 k-points, light settings) on 4 vCPUs (AMD EPYC), summing to 4.9 min.", "Our DFT code, r²SCAN single point, 9 runs (spin-polarised, light settings): from 19 s (18 atoms, 96 k-points) to 2.4 min (72 atoms, 32 k-points) on 16 vCPUs (AMD EPYC), summing to 7.0 min.", "Our DFT code, r²SCAN relaxation, 6 runs (spin-polarised): from 23 s (18 atoms, 54 k-points, 5 steps) to 2.0 min (36 atoms, 192 k-points, 2 steps) on 16 vCPUs (AMD EPYC), summing to 6.3 min.", "Our DFT code, r²SCAN single point with band energies, 3 runs (18 atoms, 384 k-points, spin-polarised): from 42 s (bands at 5 k-points) to 69 s (bands at 90 k-points) on 16 vCPUs (AMD EPYC), summing to 2.6 min.", "Our DFT code, r²SCAN single point with density of states (18 atoms, 5×5×5 k-mesh, 10×10×10 k-mesh for the density of states, spin-polarised): 54 s on 16 vCPUs (AMD EPYC).", "Our DFT code, r²SCAN+SOC single point with density of states (18 atoms, 5×5×5 k-mesh, 10×10×10 k-mesh for the density of states): 12 min on 16 vCPUs (AMD EPYC).", "Together these used 8.0 vCPU-hours."]}}